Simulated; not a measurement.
{"formula": "Na2Cu(SO4)2·2H2O", "space_group": "P2_1/c", "property": "electric field gradients and quadrupole couplings", "method": {"name": "r²SCAN+U (U = 3 eV on Cu)", "program": "dft", "known_error": "In our tests on 74 crystals, none a known magnet or with a U, 83 quadrupole couplings lay typically 10% from the measured ones, but small ones can be far off, and in four salts with nearly degenerate d orbitals Fe's Mössbauer splittings were mostly 1.6 to 3 times too large."}, "notes": ["The gradients are for atoms at rest. Vzz is the tensor's principal value of largest size. A coupling is the size of eQVzz/h, for the isotope's tabulated quadrupole moment Q (Stone, IAEA, INDC(NDS)-0833, 2021). A site's number counts its element's sites in the structure's order.", "The gradients are those of the magnetic state, whose order, uneven filling of the orbitals or slight distortion can give a site a gradient or an asymmetry that the structure's symmetry forbids. Where it makes a site's atoms differ, the largest is given. An NQR line leaves out the hyperfine field of that order, which would split it.", "Our tests had no ²H. Where water or a CH₃, NH₃ or NH₄ group turns, a measured coupling is an average, and can be far smaller.", "The remaining notes are on the crystal's structure and ground state.", "In our tests on ten oxides and oxychlorides of divalent Cu, the gap in r²SCAN with a U missed measured ones by 0.4 eV on average, and was from 1.0 too narrow to 0.4 too wide.", "r²SCAN+U can choose the wrong magnetic order, or give one to a crystal that really has none."], "caution": "The crystal's structure or ground state is in some doubt; see the notes after the results.", "values": {"sites": {"Na": {"Vzz_1e21_V_per_m2": -0.64, "asymmetry": 0.77, "isotope": "23Na", "quadrupole_coupling_size_MHz": 1.61, "highest_NQR_line_MHz": 0.883}, "Cu": {"Vzz_1e21_V_per_m2": -19.2, "asymmetry": 0.14, "Vzz_axis": "at 88° to its shortest bond (to O)", "isotope": "63Cu", "quadrupole_coupling_size_MHz": 102, "highest_NQR_line_MHz": 51.2}, "H1": {"Vzz_1e21_V_per_m2": 3.02, "asymmetry": 0.14, "isotope": "2H", "quadrupole_coupling_size_MHz": 0.208, "highest_NQR_line_MHz": 0.164}, "H2": {"Vzz_1e21_V_per_m2": 3.21, "asymmetry": 0.14, "isotope": "2H", "quadrupole_coupling_size_MHz": 0.222, "highest_NQR_line_MHz": 0.174}, "S": {"Vzz_1e21_V_per_m2": 1.9, "asymmetry": 0.34, "isotope": "33S", "quadrupole_coupling_size_MHz": 3.19, "highest_NQR_line_MHz": 1.63}, "O1": {"Vzz_1e21_V_per_m2": 13.6, "asymmetry": 0.17, "isotope": "17O", "quadrupole_coupling_size_MHz": 8.4, "highest_NQR_line_MHz": 2.51}, "O2": {"Vzz_1e21_V_per_m2": -12.5, "asymmetry": 0.57, "isotope": "17O", "quadrupole_coupling_size_MHz": 7.72, "highest_NQR_line_MHz": 2.19}, "O3": {"Vzz_1e21_V_per_m2": 14.7, "asymmetry": 0.22, "isotope": "17O", "quadrupole_coupling_size_MHz": 9.1, "highest_NQR_line_MHz": 2.7}, "O4": {"Vzz_1e21_V_per_m2": 13.6, "asymmetry": 0.02, "isotope": "17O", "quadrupole_coupling_size_MHz": 8.45, "highest_NQR_line_MHz": 2.53}, "O5": {"Vzz_1e21_V_per_m2": 13.6, "asymmetry": 0.14, "isotope": "17O", "quadrupole_coupling_size_MHz": 8.4, "highest_NQR_line_MHz": 2.51}}}, "structure": {"cell": {"a": 5.76, "b": 12.604, "c": 5.529, "beta": 108.72}, "sites": [["Na", "4e", 0.4286, 0.1238, 0.7886], ["Cu", "2a", 0, 0, 0], ["H", "4e", 0.0697, 0.2006, 0.0165], ["H", "4e", 0.2942, 0.1453, 0.2162], ["S", "4e", 0.2394, 0.6182, 0.0452], ["O", "4e", 0.0023, 0.6724, 0.9861], ["O", "4e", 0.17, 0.1352, 0.0473], ["O", "4e", 0.2352, 0.5419, 0.8337], ["O", "4e", 0.295, 0.5579, 0.2863], ["O", "4e", 0.4409, 0.6939, 0.0605]], "relaxed_in": "r²SCAN+U (U = 3 eV on Cu)", "starting_structure": "a measured one from the Crystallography Open Database"}, "ground_state": {"method": "r²SCAN+U", "program": "dft", "energy_above_hull_meV_per_atom": 0, "magnetic_order": "ferromagnetic", "kind_of_order_is_decided_in_this_method": false}, "notes_on_the_results": {"notes": ["Among the atoms of Cu, Vzz lies along 2 different directions.", "By Löwdin's projections, Cu's d orbitals hold 9.21 electrons, and dxy + dx²−y² − (dxz + dyz)/2 − dz² is −0.72, with z along the axis of Vzz. These counts move charge from anions to cations, so they compare only between sites with like neighbours, and to about 0.03 electron. A positive imbalance makes Vzz more positive, but uneven p orbitals, which aren't counted, often outweigh it.", "The remaining notes are on the crystal's structure and ground state.", "The magnetic order is undecided, since the lowest states are too close to rank with confidence.", "The electrons with a U may settle in several states, and this is the lowest that a search found in this cell."]}, "run_times": {"this_property": ["r²SCAN+U single point with electric field gradients (38 atoms, 96 k-points, spin-polarised): 49 s on 16 vCPUs (AMD EPYC).", "r²SCAN+U single point (38 atoms, 96 k-points, spin-polarised): 68 s on 16 vCPUs (AMD EPYC).", "Together these used 31 vCPU-minutes."]}}